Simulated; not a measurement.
{"formula": "Cu2Al2SeS3", "space_group": "C2", "property": "second-order optical susceptibility", "method": {"name": "r²SCAN perturbation theory to third order, for the electrons at low frequency with the ions held", "program": "The DFT code for the response and 0.2.0 for the crystal's structure, with our own scripts for the figures over directions", "known_error": "In our tests on 17 crystals with gaps over 1.5 eV in r²SCAN, a main entry was typically 15% from the one measured with infrared light and at worst 3 times it, in NaNO₂, and small entries were far rougher."}, "notes": ["The response has local fields but no excitons, and keeps r²SCAN's own gap, which is about 2.0 eV on its k-mesh, though a mesh can miss the band edges.", "d is half of χ⁽²⁾, in Voigt's notation with x along a, y along b and z normal to both. Symmetry, and Kleinman's at low frequency, gives the entries that aren't listed, and all change sign in the inverted crystal.", "A powder's d is Kurtz and Perry's root mean square over orientations, which ignores phase matching. The largest d is a size, without its sign.", "Where copper's 3d shell is filled, it lies too high in r²SCAN, which tends to make the gap far too narrow, so the electrons' response may be several times too large.", "The remaining notes are on the crystal's structure and ground state.", "r²SCAN puts Cu's and Ag's filled d levels too high, so such a compound's gap is typically 0.6 to 1.1 eV too narrow, and can close."], "values": {"powder_d_pm_per_V": 3.97, "largest_d_with_pump_and_harmonic_polarised_alike_pm_per_V": 6.49, "light_polarised_for_that_d": "at θ = 85° from z and φ = 139° from x", "d_pm_per_V": {"d16": -4.81, "d22": -3.43, "d23": 3.29, "d14": 0.97}, "refractive_indices_for_light_polarised": {"at θ = 87° from z and φ = 0° from x": 2.485, "along b": 2.505, "at θ = 3° from z and φ = 180° from x": 2.512}, "miller_ratio_pm_per_V": 0.027}, "structure": {"cell": {"a": 11.871, "b": 5.365, "c": 5.37, "beta": 116.58}, "sites": [["Cu", "4c", 0.1321, 0, 0.8675], ["Al", "4c", 0.1274, 0.5206, 0.3838], ["Se", "2a", 0, 0.2625, 0], ["S", "2b", 0, 0.7577, 0.5], ["S", "4c", 0.2501, 0.2653, 0.7412]], "relaxed_in": "r²SCAN", "starting_structure": "a calculated one from the Open Quantum Materials Database"}, "ground_state": {"method": "r²SCAN", "program": "dft", "energy_above_hull_meV_per_atom": 5, "magnetic_order": "none"}, "notes_on_the_results": {"notes": ["Miller's ratio is the powder's d over the cube of the mean linear susceptibility. The run bounds its own numerical error at 0.01 pm/V in an entry of d, which leaves out the errors of the cutoff and the PAW data.", "The structure was relaxed with older ones."]}, "run_times": {"this_property": ["r²SCAN DFPT Raman tensors and χ⁽²⁾ with their ground state (8 atoms, 5×5×5 k-mesh, further k-points of its own for the field's response): 3.2 min on 16 vCPUs (Intel Xeon)."]}}